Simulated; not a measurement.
{"formula": "Ti5NiSb2", "space_group": "I4/mcm", "property": "a calculation that gave no result", "of": {"calculation": "the spins' linear response", "settings": {"transition": "Curie", "functional": "r2SCAN"}}, "method": {"name": "the spins' linear response, for the crystal as relaxed in r²SCAN", "program": "dft"}, "caution": "The crystal's structure or ground state is in some doubt; see the notes after the results.", "structure": {"cell": {"a": 10.415, "c": 5.09}, "sites": [["Ti", "4b", 0, 0.5, 0.25], ["Ti", "16k", 0.0711, 0.2061, 0], ["Ni", "4a", 0, 0, 0.25], ["Sb", "8h", 0.1639, 0.6639, 0]], "relaxed_in": "r²SCAN", "starting_structure": "a calculated one, made by putting other elements into a structure from the Materials Project or the Crystallography Open Database and relaxing it with the learned potential PET-OMat"}, "ground_state": {"method": "r²SCAN", "program": "dft", "energy_above_hull_meV_per_atom": 15, "magnetic_order": "ferromagnetic"}, "notes_on_the_results": {"notes": ["The calculation in r²SCAN gave no ordering temperature. The response couldn't be completed, as happens where a moment dies on the finer mesh or the state is unstable, so there are no values.", "The remaining notes are on the crystal's structure and ground state.", "DFT often gives a metal weak moments that the real one lacks, so this one's may not be real."]}, "run_times": {"this_calculation": ["r²SCAN single point (16 atoms, 81 k-points, spin-polarised, light settings): 16 s on 4 vCPUs (AMD EPYC).", "r²SCAN single point with exchange couplings, stopped by an error (16 atoms, 360 k-points, spin-polarised): 48 min on 16 vCPUs (AMD EPYC).", "Together these used 13 vCPU-hours."]}}